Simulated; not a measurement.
{"formula": "Zr6TiGa2", "space_group": "P-62m", "property": "optical response and colour of a metal", "method": {"name": "r²SCAN", "program": "dft", "known_error": "In our tests on 21 metals, its reflectance near 633 nm missed the measured one by 4 percentage points in the median, but by 19 to 28 in copper, TiN and AuAl₂, and in an earlier test by 38 in VN."}, "notes": ["The spectrum is that of independent particles, without local fields or spin–orbit coupling. The free electrons' damping isn't calculated, but taken as 0.1 eV. The transitions between bands are smeared by 0.1 eV, and their lifetimes, which would smooth peaks and dips, are left out.", "A reflectance is a flat surface's at normal incidence, and the colour is that of its mirror reflection in daylight. They and ε are means over polarisations. The film is free-standing and has that mean ε, and the sunlight is AM1.5G. The sphere is far smaller than the wavelength, and a value for a range is a mean over photon energy. The dip is the lowest clear local minimum from 390 to 750 nm, and its place is only rough.", "The lowest plasmon is taken as the first energy at which ε₁ rises through zero with an ε₂ under 2, or under 5 if that zero is sharp. The strongest peak of energy loss can lie far higher. Over 8 eV ε₁ often grazes zero, so the plasmon can be many eV wide, and another zero could have counted. Its energy hasn't been tested against measurement."], "structure": {"cell": {"a": 7.344, "c": 4.059}, "sites": [["Zr", "3f", 0.4175, 0, 0], ["Zr", "3g", 0.7507, 0, 0.5], ["Ti", "1a", 0, 0, 0], ["Ga", "2d", "1/3", "2/3", 0.5]], "relaxed_in": "r²SCAN", "starting_structure": "a calculated one from the Alexandria database"}, "values": {"unscreened_plasma_energy_of_free_electrons_eV": 2.86, "polarisation_of_plasmon_and_onset": "none, as they are those of the mean ε", "lowest_plasmon_eV": 16.08, "interband_onset_eV": null, "reflectance_percent": {"450 nm": 49, "550 nm": 56, "633 nm": 58, "650 nm": 59}, "permittivity_at_633_nm": {"ε1": -2.8, "ε2": 23}, "dip_in_reflectance": {"wavelength_nm": 450, "reflectance_percent": 49}, "interband_ε2": {"0.5 eV": 80, "0.75 eV": 47, "1 eV": 38, "1.25 eV": 36, "1.5 eV": 30, "2 eV": 22, "3 eV": 17, "5 eV": 8.2}, "plasmonic_quality_−ε1/ε2_at_633_nm": 0.13, "colour_CIELAB": {"L*": 80, "a*": -1, "b*": 6, "C*": 6}, "sunlight_absorbed_by_an_opaque_piece_percent": 41, "daylight_through_a_10_nm_film_percent": 23, "width_of_hyperbolic_range_eV": 0.0, "absorption_of_a_small_sphere_in_water_um2_per_um3": {"400 to 700 nm": 14, "700 to 1350 nm": 4.3}, "mean_interband_ε2_from_800_to_2500_nm": 43}, "ground_state": {"method": "r²SCAN", "program": "dft", "energy_above_hull_meV_per_atom": 90, "magnetic_order": "none"}, "notes_on_the_results": {"notes": ["The free electrons' plasma energy is 2.86 eV (2.8 across c and 2.9 along c). The mean ε₁ first rises through zero at 0.91 eV, but with an ε₂ of 42 that is too damped to count as a plasmon. The lowest zero that is sharp, or has little loss, is the plasmon at 16.08 eV.", "The mean ε₂ of the transitions between bands is already over 1 at 0.3 eV, the lowest energy that is looked at, so no onset is given. A clear window, in which it stays under 1 just above the plasmon, is looked for only where the plasmon lies under 5 eV.", "At 633 nm, by axis, ε is −5.6 + 23i across c and 2.7 + 21i along c. Depending on the polarisation, it reflects 61% across c and 53% along c, a contrast of 8 points.", "The absorption of a small sphere of it in water has no strong, clear peak between 0.5 and 5 eV, but rises to 65 μm² per μm³ by 5 eV. The sphere's plasmon needs ε₁ near −3.5 and a small ε₂.", "From 1.26 eV to 2.96 eV, ε₁ is negative for one polarisation and positive for another, and that is the widest of several such stretches. But to count as hyperbolic it has to be larger in size than ε₂ in both, and no such range is 0.05 eV wide. Within that stretch it comes nearest at 2.12 eV, where ε is −5.9 + 20i across c and 4.9 + 20i along c."]}, "run_times": {"this_property": ["r²SCAN single point with independent-particle optics (9 atoms, 396 k-points, 147 bands, k·p interpolation between the k-points): 75 s on 4 vCPUs (AMD EPYC)."]}}